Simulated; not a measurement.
{"formula": "AgAuBr2F3", "space_group": "P-1", "property": "refractive index and optical absorption", "method": {"name": "r²SCAN by independent particles, moved to HSE06's gap, without excitons, local fields, phonons or spin–orbit coupling", "program": "dft", "known_error": "We have no test on magnets, and in our tests on 54 other crystals with direct gaps over 1.2 eV, it missed the refractive index measured below the gap by 3% on average."}, "notes": ["The onsets share the error of HSE06's gap. We have no test on such magnets, and in our tests on 44 magnetic insulators of 3d metals HSE06 missed the measured gap by 0.7 eV on average.", "The remaining notes are on the crystal's structure and ground state.", "r²SCAN can choose the wrong magnetic order, or give one to a crystal that really has none."], "caution": "Some of these results are doubtful; see the notes after them.", "values": {"refractive_index_at_long_wavelengths": 2.85, "electronic_permittivity": 8.66, "refractive_index_at_589_nm": 2.32, "refractive_index_at_589_nm_by_polarisation": {"along a": 1.19, "at 38° from c": 2.36, "at 35° from b": 3.42}, "birefringence_at_long_wavelengths": 1.763, "birefringence_at_589_nm": 2.236, "abbe_number": null, "onset_of_direct_absorption_at_1_per_μm_eV": 1.55, "onset_above_band_gap_eV": 0.06, "onset_of_direct_absorption_at_10_per_μm_eV": 1.55, "direct_absorption_at_589_nm_per_μm": 29, "efficiency_of_an_ideal_solar_cell_0.5_μm_thick_by_direct_absorption_percent": 29.9}, "structure": {"cell": {"a": 4.19, "b": 6.341, "c": 5.897, "alpha": 87.77, "beta": 75.61, "gamma": 84.41}, "sites": [["Ag", "1a", 0, 0, 0], ["Au", "1g", 0, 0.5, 0.5], ["Br", "2i", 0.2693, 0.7862, 0.6204], ["F", "1d", 0.5, 0, 0], ["F", "2i", -0.0246, 0.6617, 0.2172]], "relaxed_in": "r²SCAN", "starting_structure": "a calculated one, made by putting other elements into a structure from the Materials Project or the Crystallography Open Database and relaxing it with the learned potential PET-OMat"}, "ground_state": {"method": "r²SCAN", "program": "dft", "energy_above_hull_meV_per_atom": 50, "magnetic_order": "antiferromagnetic"}, "notes_on_the_results": {"notes": ["Every transition is moved up by 1.18 eV, which makes the least direct gap 1.55 eV, as in HSE06. The band gap in HSE06 is 1.49 eV, and without phonons nothing is absorbed between the two.", "The transition across r²SCAN's least direct gap is weak: its Kane energy 2|p|²/m is 0.48 eV, as a mean over polarisations. No transition at that point up to 3.0 eV higher has a mean Kane energy of 1 eV. But absorption is strong just above that gap, so the transition across the least direct gap doesn't describe the edge.", "Up to 9 eV, the mean ε₂, smoothed by 0.1 eV, has peaks of 28 at 1.6 eV, 5.3 at 3.9 eV, 2.6 at 7.2 eV and 2.7 at 8.6 eV.", "Light of 589 nm lies above the direct gap, so the index there is the real part of a complex one, which we haven't tested and which can change fast with the wavelength. The mean index rises by 0.0453 from 656 to 486 nm, for an Abbe number of 29.0, which doesn't count, since the crystal absorbs at or near those wavelengths.", "The mean indices, the absorption, its onsets and the efficiency are from n and k averaged over the three principal polarisations, whose permittivities are the eigenvalues of the complex tensor. The electronic permittivity is the mean of those eigenvalues in the static limit, and so needn't be the mean index squared. At 589 nm the three polarisations have indices of 1.20, 2.37 and 3.40, and coefficients 4πk/λ of 76, 2.5 and 9.3 per μm. The principal polarisations aren't all linear here, so their indices differ from those of linear ones, which give the birefringence. Where the polarisations differ much, a real film or powder can be far from their mean, depending on its grains' size and orientation. For the first polarisation, ε₁ is negative, and a flat face would reflect 73% of the light, so the coefficient says how fast light dies away inside the crystal, and not how much of a beam is absorbed. Strong transitions at lower photon energies push at least one polarisation's ε₁ near or below zero there. Local fields and those transitions' lifetimes would move and weaken that resonance, so the values at this wavelength are only rough.", "Sunlight (AM1.5G) offers 29.3 mA/cm² above the band gap of 1.49 eV, of which a film 500 nm thick on a mirror, with no reflection at its front, absorbs 27.2 by direct transitions. With only the radiative loss of a perfect absorber with that gap, a film's efficiency would be 29.9%. That is as uncertain as the absorption near the edge.", "The shift exceeds the gap that it corrects, so the strength of the absorption near the edge is uncertain. Where that absorption is strong, the index is uncertain too, even at long wavelengths. In a magnet one shift for all transitions is crude, and those within an ion's own shell, which colour many such crystals, are missing. If p, d or f levels of Au form a band edge, spin–orbit coupling mixes them, which can brighten a weak or forbidden transition, though not one that parity forbids.", "The remaining notes are on the crystal's structure and ground state.", "In r²SCAN, a gap as narrow as this crystal's is often half the real one, or less."]}, "run_times": {"this_property": ["HSE06 single point with band energies (14 atoms, 30 k-points, bands at 9 k-points, spin-polarised): 77 s on 16 vCPUs (Intel Xeon).", "r²SCAN single point with independent-particle optics (14 atoms, 336 k-points, 84-point k-mesh for the optics, 131 bands, k·p interpolation between the k-points, spin-polarised): 64 s on 16 vCPUs (AMD EPYC).", "r²SCAN single point with independent-particle optics (14 atoms, 336 k-points, 1 k-point for the optics, 18 empty bands, spin-polarised): 44 s on 16 vCPUs (AMD EPYC).", "Together these used 49 vCPU-minutes."]}}